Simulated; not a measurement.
{"formula": "Cs2P3Se6", "space_group": "P2_1/c", "property": "relaxed structure and formation energy", "method": {"name": "r²SCAN+rVV10", "program": "dft"}, "notes": ["A learned potential took the relaxation's first steps, and DFT finished it. No distortion of lower symmetry was looked for, except any that an order of spins or orbitals brings, so the crystal may be unstable against one.", "The hull is built from a list of measured and predicted phases of these elements, in the same method. Most of those were relaxed by a learned potential and then loosely by DFT, which in a few left the potential's cell as it was.", "A label such as Cs1 counts that element's sites, in the structure's order.", "The formation energy is relative to bcc Cs, black P (measured enthalpies usually start from red P or else from white P, which lies higher) and trigonal Se.", "Our list of phases has no other structure of this formula, so none was compared.", "The gap in r²SCAN+rVV10 is typically 20 to 30% too narrow, by our tests."], "values": {"formation_energy_eV_per_atom": -0.626, "energy_above_hull_meV_per_atom": 0, "cohesive_energy_eV_per_atom": 3.21, "band_gap_eV": 1.6, "gap_is_direct": false, "least_direct_gap_eV": 1.69, "density_g_per_cm3": 3.95, "volume_Å3_per_atom": 31.82, "magnetic_order": "none", "dimensions_of_bonding": 3, "is_polar": false, "nearest_neighbours_Å": {"P–Se": 2.13, "P–P": 2.23, "Cs–P": 3.51, "Cs–Se": 3.64}, "neighbours": {"Cs1": "1 P at 3.51 Å, 9 Se at 3.64 to 4.51 Å and 1 Cs at 4.31 Å [3 more P at 4.05 to 4.62 Å]", "Cs2": "11 Se at 3.72 to 4.17 Å and 2 P at 3.94 and 4.05 Å [1 more Se at 4.36 Å]", "P1": "3 Se (2 at 2.14 and 1 at 2.32 Å) and 1 P at 2.29 Å", "P2": "3 Se (2 at 2.13 and 1 at 2.30 Å), 1 P at 2.29 Å and 2 Cs at 3.94 and 4.05 Å", "P3": "1 P at 2.23 Å, 2 Se at 2.29 and 2.31 Å and 1 Cs at 3.51 Å", "Se1, Se2 and Se4": "1 P at 2.13 to 2.14 Å and 4 Cs at 3.64 to 3.97 Å", "Se3 and Se6": "2 P at 2.29 to 2.32 Å (89 to 101° apart) and 2 Cs at 3.90 to 4.17 Å", "Se5": "1 P at 2.13 Å and 4 Cs (3 at 3.72 to 3.89 and 1 at 4.51 Å)"}, "lowest_mixture_of_other_formulas": [{"formula": "Cs3P4Se9", "space_group": "P2_1/c", "share_of_atoms": 0.97, "formation_energy_eV_per_atom": -0.643, "structure_is_by_analogy": true}, {"formula": "P", "share_of_atoms": 0.03}], "energy_above_that_mixture_meV_per_atom": -2}, "measured": ["Measured at 100 K: a = 10.836 Å, b = 10.544 Å, c = 15.100 Å and β = 126.53° (Chung et al., Chemical Communications, 2007; COD 7102352). The relaxed volume is 1.0% larger. In the measured cell, the relaxed fractional coordinates put every atom within 0.05 Å of its measured place.", "Measured: volume 31.51 Å³/atom (100 K, diffraction)."], "structure": {"cell": {"a": 10.903, "b": 10.611, "c": 15.117, "beta": 126.82}, "sites": [["Cs", "4e", 0.1538, 0.5016, 0.1781], ["Cs", "4e", 0.2567, 0.5005, 0.7461], ["P", "4e", 0.1355, 0.701, 0.4419], ["P", "4e", 0.3527, 0.6815, 0.0572], ["P", "4e", 0.4953, 0.5492, 0.5631], ["Se", "4e", 0.0022, 0.2126, 1.0006], ["Se", "4e", 0.0257, 0.7482, 0.2724], ["Se", "4e", 0.2419, 0.5003, 0.4821], ["Se", "4e", 0.2973, 0.0114, 0.5097], ["Se", "4e", 0.4621, 0.7354, 0.2249], ["Se", "4e", 0.4863, 0.7444, 0.4948]], "relaxed_in": "r²SCAN+rVV10", "before_relaxation": {"source": "a measured one from the Crystallography Open Database", "space_group": "P2_1/c", "cell": {"a": 10.836, "b": 10.544, "c": 15.1, "beta": 126.53}, "sites": [["Cs", "4e", 0.1535, 0.4995, 0.1774], ["Cs", "4e", 0.2559, 0.5009, 0.7464], ["P", "4e", 0.1391, 0.7001, 0.4443], ["P", "4e", 0.3525, 0.6819, 0.0571], ["P", "4e", 0.4975, 0.5498, 0.5641], ["Se", "4e", 0.0008, 0.2124, 0.9993], ["Se", "4e", 0.0302, 0.7461, 0.275], ["Se", "4e", 0.245, 0.5001, 0.4856], ["Se", "4e", 0.2968, 0.0117, 0.5097], ["Se", "4e", 0.4625, 0.7359, 0.2241], ["Se", "4e", 0.4866, 0.7447, 0.4952]]}}, "notes_on_the_results": {"notes": ["Its formula gives only the ratio of its atoms. Judged by their distances, some form P6Se12 groups.", "Through their 3 Se, P1 and P2 each share a corner with 1 P (P–Se–P 89 to 101°). Through its 2 Se, P3 shares corners with 2 P (P–Se–P 89 to 101°). That count leaves out Cs.", "The relaxed crystal is itself among the listed phases, one from the Materials Project, and the Materials Project or the COD lists a sample in its space group.", "No moments survive from a start with parallel spins.", "The band gap is indirect, from Γ to the zone-boundary point k = (0.5, 0.5, 0). The least direct gap lies at Γ. Here k is in the reciprocal axes of the conventional cell."], "on_the_method": {"known_error": "On compounds with a large volume per atom in our tests, it missed measured formation enthalpies by 0.06 eV per atom and volumes by 1.7% on average. Its competing phases and elements may have used any of our builds. Put on one zero, their energies agreed within 0.13 meV per atom in nine of ten, but about one magnetic run in fifty ended in another state."}}, "run_times": {"relaxation_and_ground_state": ["The learned potential PET-MAD, first guess at the structure, which DFT may not use (44 atoms): 22 s on 4 vCPUs (AMD EPYC).", "r²SCAN+rVV10 single point, 2 runs (44 atoms): 22 s (8 k-points, spin-polarised) and 23 s (36 k-points) on 16 vCPUs (AMD EPYC).", "r²SCAN+rVV10 relaxation (44 atoms, 8 k-points, 9 steps): 31 s on 16 vCPUs (AMD EPYC).", "r²SCAN+rVV10 single point with band energies, 2 runs (44 atoms, 8 k-points): 28 s (bands at 33 k-points) and 30 s (bands at 27 k-points) on 16 vCPUs (AMD EPYC).", "Together these used 37 vCPU-minutes."]}}